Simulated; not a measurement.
{"formula": "NiSc6Se5", "space_group": "C2/m", "property": "optical response and colour of a metal", "method": {"name": "r²SCAN", "program": "dft", "known_error": "In our tests on 21 metals, its reflectance near 633 nm missed the measured one by 4 percentage points in the median, but by 19 to 28 in copper, TiN and AuAl₂, and in an earlier test by 38 in VN."}, "notes": ["The spectrum is that of independent particles, without local fields or spin–orbit coupling. The free electrons' damping isn't calculated, but taken as 0.1 eV. The transitions between bands are smeared by 0.1 eV, and their lifetimes, which would smooth peaks and dips, are left out.", "A reflectance is a flat surface's at normal incidence, and the colour is that of its mirror reflection in daylight. They and ε are means over polarisations. The film is free-standing and has that mean ε, and the sunlight is AM1.5G. The sphere is far smaller than the wavelength, and a value for a range is a mean over photon energy. The dip is the lowest clear local minimum from 390 to 750 nm, and its place is only rough."], "structure": {"cell": {"a": 6.702, "b": 11.586, "c": 6.692, "beta": 109.55}, "sites": [["Ni", "2a", 0, 0, 0], ["Sc", "4i", 0.2244, 0, 0.7684], ["Sc", "8j", 0.2264, 0.1509, 0.229], ["Se", "2d", 0, 0.5, 0.5], ["Se", "4g", 0, 0.3342, 0], ["Se", "4h", 0, 0.1752, 0.5]], "relaxed_in": "r²SCAN", "starting_structure": "a guess, made by putting other elements into another crystal's structure, and relaxing or resizing it with learned potentials"}, "values": {"unscreened_plasma_energy_of_free_electrons_eV": null, "polarisation_of_plasmon_and_onset": "none, as they are those of the mean ε", "lowest_plasmon_eV": null, "interband_onset_eV": null, "reflectance_percent": {"450 nm": 31, "550 nm": 26, "633 nm": 28, "650 nm": 29}, "permittivity_at_633_nm": {"ε1": 4.1, "ε2": 6.3}, "dip_in_reflectance": {"wavelength_nm": 550, "reflectance_percent": 26}, "interband_ε2": {"0.5 eV": 25, "0.75 eV": 18, "1 eV": 17, "1.25 eV": 15, "1.5 eV": 11, "2 eV": 6.3, "3 eV": 6.5, "5 eV": 8.3}, "colour_CIELAB": {"L*": 59, "a*": 2, "b*": -5, "C*": 5}, "sunlight_absorbed_by_an_opaque_piece_percent": 63, "daylight_through_a_10_nm_film_percent": 54, "width_of_hyperbolic_range_eV": 0.0, "absorption_of_a_small_sphere_in_water_um2_per_um3": {"400 to 700 nm": 14, "700 to 1350 nm": 8.9}, "mean_interband_ε2_from_800_to_2500_nm": 17}, "ground_state": {"method": "r²SCAN", "program": "dft", "energy_above_hull_meV_per_atom": 0, "magnetic_order": "none"}, "notes_on_the_results": {"notes": ["In this method it is a semimetal, whose few free carriers depend on how the Fermi level is smeared. Their plasma energy comes out about 1.3 eV (1.4 at 4° from a, 1.2 nearly perpendicular to the ab plane and 1.2 along b), which is too rough to count as a value, and the plasmon gets none either.", "Up to 8 eV, the mean ε₂ of the transitions between bands has local peaks of 7.7 at 2.7 eV and 10 at 4.2 eV. It is already over 1 at 0.3 eV, the lowest energy that is looked at, so no onset is given.", "At 633 nm, depending on the polarisation, the reflectance runs from 26 to 31%, a contrast of 5 points.", "Between 0.5 and 5 eV, a small sphere of it in water absorbs with its most prominent peak at 1.80 eV, where its cross-section for each volume is 15 μm² per μm³ and ε is 2.1 + 6.9i for the polarisation that absorbs most. By 5 eV that cross-section has risen further, to 45. The sphere's plasmon needs ε₁ near −3.5 and a small ε₂.", "From 6.18 eV to 6.33 eV, ε₁ is negative for one polarisation and positive for another. But to count as hyperbolic it has to be larger in size than ε₂ in both, and no such range is 0.05 eV wide. Within that stretch it comes nearest at 6.24 eV, where ε is −0.30 + 7.6i at 5° from a and 0.25 + 7.4i along b."]}, "run_times": {"this_property": ["r²SCAN single point with independent-particle optics (12 atoms, 294 k-points, 189 bands, k·p interpolation between the k-points): 82 s on 16 vCPUs (AMD EPYC)."]}}